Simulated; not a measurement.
{"formula": "ZnRhSnS4", "space_group": "Imma", "property": "electric field gradients and quadrupole couplings", "method": {"name": "r²SCAN", "program": "dft", "known_error": "In our tests on 74 crystals, none a known magnet or with a U, 83 quadrupole couplings lay typically 10% from the measured ones, but small ones can be far off, and in four salts with nearly degenerate d orbitals Fe's Mössbauer splittings were mostly 1.6 to 3 times too large."}, "notes": ["The gradients are for atoms at rest. Vzz is the tensor's principal value of largest size. A coupling is the size of eQVzz/h, for the isotope's tabulated quadrupole moment Q (Stone, IAEA, INDC(NDS)-0833, 2021). A site's number counts its element's sites in the structure's order.", "Spin–orbit coupling is left out, which can move the gradients at and beside Sn. In our tests it moved some heavy elements' by next to nothing, and Bi's in Bi₂Se₃ by over half.", "The gradients are those of the magnetic state, whose order, uneven filling of the orbitals or slight distortion can give a site a gradient or an asymmetry that the structure's symmetry forbids. Where it makes a site's atoms differ, the largest is given. An NQR line leaves out the hyperfine field of that order, which would split it.", "The remaining notes are on the crystal's structure and ground state.", "The magnetic orders were compared without spin–orbit coupling, which is strong on Rh, and can change which is lowest."], "caution": "Some of these results are doubtful; see the notes after them.", "values": {"sites": {"Zn": {"Vzz_1e21_V_per_m2": -2.38, "asymmetry": 0.7, "Vzz_axis": "along b", "isotope": "67Zn", "quadrupole_coupling_size_MHz": 7.03, "highest_NQR_line_MHz": 1.96}, "Rh": {"Vzz_1e21_V_per_m2": 4.03, "asymmetry": 0.51}, "Sn": {"Vzz_1e21_V_per_m2": -6.45, "asymmetry": 0.01}, "S1": {"Vzz_1e21_V_per_m2": 1.87, "asymmetry": 0.67, "isotope": "33S", "quadrupole_coupling_size_MHz": 3.13, "highest_NQR_line_MHz": 1.68}, "S2": {"Vzz_1e21_V_per_m2": -1.78, "asymmetry": 0.47, "isotope": "33S", "quadrupole_coupling_size_MHz": 2.98, "highest_NQR_line_MHz": 1.55}}}, "structure": {"cell": {"a": 7.377, "b": 7.392, "c": 10.052}, "sites": [["Zn", "4e", 0, 0.25, 0.6349], ["Rh", "4c", 0.25, 0.25, 0.25], ["Sn", "4a", 0, 0, 0], ["S", "8h", 0, 0.0309, 0.2524], ["S", "8i", 0.2463, 0.25, 0.0136]], "relaxed_in": "r²SCAN", "starting_structure": "a calculated one from the Alexandria database"}, "ground_state": {"method": "r²SCAN", "program": "dft", "energy_above_hull_meV_per_atom": 89, "magnetic_order": "antiferromagnetic"}, "notes_on_the_results": {"notes": ["At Rh, Sn, S1 and S2, a coarser mesh of k-points may change the gradient by up to a quarter, or by 0.04 × 10²¹ V/m² where it is small.", "The remaining notes are on the crystal's structure and ground state.", "Only some starts reach its moments, and DFT often gives such a metal moments that the real one lacks, so this one's may not be real."]}, "run_times": {"this_property": ["r²SCAN single point with electric field gradients, 2 runs (28 atoms, spin-polarised): 42 s (96 k-points) and 71 s (196 k-points) on 16 vCPUs (AMD EPYC)."]}}